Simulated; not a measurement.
{"material": "amorphous Ho₂O₃ on GaN", "family": "amorphous insulators on GaN and silicon carbide", "design": {"channel": "GaN", "host": "Ho", "guest": null, "share": 0.1, "nitrogen": 0}, "what": "one periodic stack of amorphous Ho₂O₃ and GaN(0001), with two interfaces", "formula": "Ga120Ho40H18N120O69", "method": "Quenched from the melt with the learned potential PET-MAD, and partly relaxed in r²SCAN (our DFT code) with the channel's inner planes held. The barriers use this stack's line-up, HSE06 edges for the channel, and dielectric-dependent PBE0 edges for the vibrating glass. The channel is two mirrored halves, whose backs are capped with hydrogen and face each other across a gap.", "check_against_measurements": {"summary": "Barriers for holes were compared with 18 photoemission values from three groups, mostly of simple oxides on GaN. A change of insulator within one group's values was 0.63 eV off, against 1.03 eV for predicting no change, but among the metal oxides alone it was hardly better than predicting no change. Barriers for electrons failed the same check (1.6 eV off, no better than no change), and oxynitrides, the interface's own dipole and the other properties are unchecked.", "properties": {"barrier for holes": {"bar": "missed, with an error in a change of 0.63 eV, where 0.5 was allowed and predicting no change gives 1.03", "least_change_taken_as_resolved": "0.65 eV"}}, "failed": {"barrier for electrons": "an error in a change of 1.63 eV, against a bar of 0.50 and 1.60 for predicting no change"}}, "known_limit": "Against 12 measured cases on GaN and SiC, ten of this method's conduction edges were within about 0.8 eV, as often high as low. MgO's was about 3 eV too low, and that of an oxide of Al and Ti 1.5 eV too high. So a change in the barrier for electrons between insulators was no better than predicting none. Where our DFT code holds a lanthanide's 4f shell in the core, it uses pslibrary's PAW files with an added f projector. That projector was set by agreement with VASP, so a repeat in VASP isn't wholly independent.", "caveats": ["The learned potential treated Ho as Y. DFT has Ho with its 4f shell in the core, so the edges leave out any 4f levels.", "By our own rule, a cell is partly crystallised if its cations' strongest Bragg peak is over half a perfect crystal's. Glassy ones have 0.15 to 0.4 of it, and some lie between.", "The hybrid's gaps of these glasses can miss those of real films by about 2 eV either way. Silica's is 9.9 eV against a measured 8.9 (Afanas'ev and Stesmans, 2000), and MgO's barriers on GaN are 2.3 eV for holes and 0.1 for electrons, against a measured 1.2 and 2.8 (Supardan and colleagues, 2019)."], "quench_ps": 13.8, "partly_crystallised": false, "strongest_bragg_peak_of_the_cations": 0.294, "barriers_ev": {"electrons": 0.804, "holes": 1.286}, "r2scan_gap_at_one_k_point_ev": 2.256, "largest_force_left_ev_angstrom": 0.073, "structure_from_learned_potential": {"lattice_angstrom": [[9.567, 5.524, 0.0], [-9.567, 5.524, 0.0], [0.0, 0.0, 45.744]], "sites_fractional": [["Ga", 0.9972, 0.4987, 0.6146], ["Ga", 0.1667, 0.8327, 0.6135], ["Ga", 0.9955, 0.0031, 0.6146], ["Ga", 0.1703, 0.3325, 0.6146], ["Ga", 0.3314, 0.6668, 0.6122], ["Ga", 0.3275, 0.1587, 0.612], ["Ga", 0.4998, 0.4947, 0.6137], ["Ga", 0.6646, 0.8322, 0.6123], ["Ga", 0.5008, 0.9996, 0.6137], ["Ga", 0.6655, 0.3328, 0.6123], ["Ga", 0.8331, 0.6695, 0.6134], ["Ga", 0.83, 0.1643, 0.6145], ["N", 0.1626, 0.6642, 0.5995], ["N", 0.3329, 0.9955, 0.5987], ["N", 0.1632, 0.1651, 0.5992], ["N", 0.3344, 0.4994, 0.5997], ["N", 0.4983, 0.8331, 0.5988], ["N", 0.496, 0.3284, 0.5992], ["N", 0.6642, 0.6635, 0.5994], ["N", 0.8297, 0.9999, 0.5991], ["N", 0.6669, 0.1665, 0.5991], ["N", 0.8338, 0.502, 0.5995], ["N", 0.0009, 0.8369, 0.6001], ["N", 0.0005, 0.3323, 0.6011], ["Ga", 0.1657, 0.6663, 0.5568], ["Ga", 0.3335, 0.9991, 0.5564], ["Ga", 0.1657, 0.1664, 0.5567], ["Ga", 0.3334, 0.4995, 0.5569], ["Ga", 0.4999, 0.8337, 0.5565], ["Ga", 0.4995, 0.3328, 0.5565], ["Ga", 0.6664, 0.666, 0.5567], ["Ga", 0.8333, 0.0004, 0.5567], ["Ga", 0.6669, 0.1663, 0.5567], ["Ga", 0.8339, 0.5006, 0.5568], ["Ga", 0.0004, 0.8343, 0.5572], ["Ga", 0.0001, 0.3331, 0.5576], ["N", 0.0, 0.5, 0.5426], ["N", 0.1667, 0.8333, 0.5426], ["N", 0.0, 0.0, 0.5426], ["N", 0.1667, 0.3333, 0.5426], ["N", 0.3333, 0.6667, 0.5426], ["N", 0.3333, 0.1667, 0.5426], ["N", 0.5, 0.5, 0.5426], ["N", 0.6667, 0.8333, 0.5426], ["N", 0.5, 0.0, 0.5426], ["N", 0.6667, 0.3333, 0.5426], ["N", 0.8333, 0.6667, 0.5426], ["N", 0.8333, 0.1667, 0.5426], ["Ga", 0.0, 0.5, 0.4998], ["Ga", 0.1667, 0.8333, 0.4998], ["Ga", 0.0, 0.0, 0.4998], ["Ga", 0.1667, 0.3333, 0.4998], ["Ga", 0.3333, 0.6667, 0.4998], ["Ga", 0.3333, 0.1667, 0.4998], ["Ga", 0.5, 0.5, 0.4998], ["Ga", 0.6667, 0.8333, 0.4998], ["Ga", 0.5, 0.0, 0.4998], ["Ga", 0.6667, 0.3333, 0.4998], ["Ga", 0.8333, 0.6667, 0.4998], ["Ga", 0.8333, 0.1667, 0.4998], ["N", 0.1667, 0.6667, 0.4858], ["N", 0.3333, 1.0, 0.4858], ["N", 0.1667, 0.1667, 0.4858], ["N", 0.3333, 0.5, 0.4858], ["N", 0.5, 0.8333, 0.4858], ["N", 0.5, 0.3333, 0.4858], ["N", 0.6667, 0.6667, 0.4858], ["N", 0.8333, 1.0, 0.4858], ["N", 0.6667, 0.1667, 0.4858], ["N", 0.8333, 0.5, 0.4858], ["N", 0.0, 0.8333, 0.4858], ["N", 1.0, 0.3333, 0.4858], ["Ga", 0.1667, 0.6667, 0.443], ["Ga", 0.3333, 1.0, 0.443], ["Ga", 0.1667, 0.1667, 0.443], ["Ga", 0.3333, 0.5, 0.443], ["Ga", 0.5, 0.8333, 0.443], ["Ga", 0.5, 0.3333, 0.443], ["Ga", 0.6667, 0.6667, 0.443], ["Ga", 0.8333, 1.0, 0.443], ["Ga", 0.6667, 0.1667, 0.443], ["Ga", 0.8333, 0.5, 0.443], ["Ga", 0.0, 0.8333, 0.443], ["Ga", 1.0, 0.3333, 0.443], ["N", 0.0, 0.5, 0.429], ["N", 0.1667, 0.8333, 0.429], ["N", 0.0, 0.0, 0.429], ["N", 0.1667, 0.3333, 0.429], ["N", 0.3333, 0.6667, 0.429], ["N", 0.3333, 0.1667, 0.429], ["N", 0.5, 0.5, 0.429], ["N", 0.6667, 0.8333, 0.429], ["N", 0.5, 0.0, 0.429], ["N", 0.6667, 0.3333, 0.429], ["N", 0.8333, 0.6667, 0.429], ["N", 0.8333, 0.1667, 0.429], ["Ga", 0.0, 0.5, 0.3863], ["Ga", 0.1667, 0.8333, 0.3863], ["Ga", 0.0, 0.0, 0.3863], ["Ga", 0.1667, 0.3333, 0.3863], ["Ga", 0.3333, 0.6667, 0.3863], ["Ga", 0.3333, 0.1667, 0.3863], ["Ga", 0.5, 0.5, 0.3863], ["Ga", 0.6667, 0.8333, 0.3863], ["Ga", 0.5, 0.0, 0.3863], ["Ga", 0.6667, 0.3333, 0.3863], ["Ga", 0.8333, 0.6667, 0.3863], ["Ga", 0.8333, 0.1667, 0.3863], ["N", 0.1667, 0.6667, 0.3723], ["N", 0.3333, 1.0, 0.3723], ["N", 0.1667, 0.1667, 0.3723], ["N", 0.3333, 0.5, 0.3723], ["N", 0.5, 0.8333, 0.3723], ["N", 0.5, 0.3333, 0.3723], ["N", 0.6667, 0.6667, 0.3723], ["N", 0.8333, 1.0, 0.3723], ["N", 0.6667, 0.1667, 0.3723], ["N", 0.8333, 0.5, 0.3723], ["N", 0.0, 0.8333, 0.3723], ["N", 1.0, 0.3333, 0.3723], ["H", 0.3333, 1.0, 0.35], ["H", 0.1667, 0.1667, 0.35], ["H", 0.3333, 0.5, 0.35], ["H", 0.5, 0.8333, 0.35], ["H", 0.6667, 0.6667, 0.35], ["H", 0.6667, 0.1667, 0.35], ["H", 0.8333, 0.5, 0.35], ["H", 0.0, 0.8333, 0.35], ["H", 1.0, 0.3333, 0.35], ["Ga", 0.0045, 0.5005, 0.0092], ["Ga", 0.1653, 0.8363, 0.9992], ["Ga", 0.0023, 0.0059, 0.9977], ["Ga", 0.1744, 0.3363, 0.9986], ["Ga", 0.3394, 0.6629, 0.9985], ["Ga", 0.3354, 0.1667, 0.0013], ["Ga", 0.5032, 0.498, 0.9989], ["Ga", 0.6673, 0.8342, 0.9971], ["Ga", 0.4959, 0.9979, 0.0009], ["Ga", 0.6733, 0.3361, 0.9997], ["Ga", 0.8356, 0.6706, 0.9999], ["Ga", 0.8343, 0.1673, 0.9999], ["N", 0.1724, 0.6697, 0.0132], ["N", 0.331, 0.9976, 0.0151], ["N", 0.1672, 0.1678, 0.0139], ["N", 0.3377, 0.4998, 0.0142], ["N", 0.5016, 0.8321, 0.0135], ["N", 0.5058, 0.3338, 0.0143], ["N", 0.6681, 0.6685, 0.0132], ["N", 0.8338, 0.9999, 0.013], ["N", 0.6669, 0.1666, 0.0137], ["N", 0.8379, 0.5041, 0.0148], ["N", 0.001, 0.8382, 0.0136], ["N", 0.0029, 0.3324, 0.0145], ["Ga", 0.1705, 0.6701, 0.0572], ["Ga", 0.3333, 1.0, 0.057], ["Ga", 0.1662, 0.1662, 0.0563], ["Ga", 0.3341, 0.4998, 0.0564], ["Ga", 0.5011, 0.8331, 0.0561], ["Ga", 0.5006, 0.3337, 0.0566], ["Ga", 0.6662, 0.6673, 0.0559], ["Ga", 0.8332, 0.9988, 0.0558], ["Ga", 0.6666, 0.1666, 0.0564], ["Ga", 0.8316, 0.5006, 0.0579], ["Ga", 0.0004, 0.8349, 0.0562], ["Ga", 0.0005, 0.3305, 0.0576], ["N", 0.0, 0.5, 0.0708], ["N", 0.1667, 0.8333, 0.0708], ["N", 0.0, 0.0, 0.0708], ["N", 0.1667, 0.3333, 0.0708], ["N", 0.3333, 0.6667, 0.0708], ["N", 0.3333, 0.1667, 0.0708], ["N", 0.5, 0.5, 0.0708], ["N", 0.6667, 0.8333, 0.0708], ["N", 0.5, 0.0, 0.0708], ["N", 0.6667, 0.3333, 0.0708], ["N", 0.8333, 0.6667, 0.0708], ["N", 0.8333, 0.1667, 0.0708], ["Ga", 0.0, 0.5, 0.1136], ["Ga", 0.1667, 0.8333, 0.1136], ["Ga", 0.0, 0.0, 0.1136], ["Ga", 0.1667, 0.3333, 0.1136], ["Ga", 0.3333, 0.6667, 0.1136], ["Ga", 0.3333, 0.1667, 0.1136], ["Ga", 0.5, 0.5, 0.1136], ["Ga", 0.6667, 0.8333, 0.1136], ["Ga", 0.5, 0.0, 0.1136], ["Ga", 0.6667, 0.3333, 0.1136], ["Ga", 0.8333, 0.6667, 0.1136], ["Ga", 0.8333, 0.1667, 0.1136], ["N", 0.1667, 0.6667, 0.1275], ["N", 0.3333, 1.0, 0.1275], ["N", 0.1667, 0.1667, 0.1275], ["N", 0.3333, 0.5, 0.1275], ["N", 0.5, 0.8333, 0.1275], ["N", 0.5, 0.3333, 0.1275], ["N", 0.6667, 0.6667, 0.1275], ["N", 0.8333, 1.0, 0.1275], ["N", 0.6667, 0.1667, 0.1275], ["N", 0.8333, 0.5, 0.1275], ["N", 0.0, 0.8333, 0.1275], ["N", 1.0, 0.3333, 0.1275], ["Ga", 0.1667, 0.6667, 0.1703], ["Ga", 0.3333, 1.0, 0.1703], ["Ga", 0.1667, 0.1667, 0.1703], ["Ga", 0.3333, 0.5, 0.1703], ["Ga", 0.5, 0.8333, 0.1703], ["Ga", 0.5, 0.3333, 0.1703], ["Ga", 0.6667, 0.6667, 0.1703], ["Ga", 0.8333, 1.0, 0.1703], ["Ga", 0.6667, 0.1667, 0.1703], ["Ga", 0.8333, 0.5, 0.1703], ["Ga", 0.0, 0.8333, 0.1703], ["Ga", 1.0, 0.3333, 0.1703], ["N", 0.0, 0.5, 0.1843], ["N", 0.1667, 0.8333, 0.1843], ["N", 0.0, 0.0, 0.1843], ["N", 0.1667, 0.3333, 0.1843], ["N", 0.3333, 0.6667, 0.1843], ["N", 0.3333, 0.1667, 0.1843], ["N", 0.5, 0.5, 0.1843], ["N", 0.6667, 0.8333, 0.1843], ["N", 0.5, 0.0, 0.1843], ["N", 0.6667, 0.3333, 0.1843], ["N", 0.8333, 0.6667, 0.1843], ["N", 0.8333, 0.1667, 0.1843], ["Ga", 0.0, 0.5, 0.2271], ["Ga", 0.1667, 0.8333, 0.2271], ["Ga", 0.0, 0.0, 0.2271], ["Ga", 0.1667, 0.3333, 0.2271], ["Ga", 0.3333, 0.6667, 0.2271], ["Ga", 0.3333, 0.1667, 0.2271], ["Ga", 0.5, 0.5, 0.2271], ["Ga", 0.6667, 0.8333, 0.2271], ["Ga", 0.5, 0.0, 0.2271], ["Ga", 0.6667, 0.3333, 0.2271], ["Ga", 0.8333, 0.6667, 0.2271], ["Ga", 0.8333, 0.1667, 0.2271], ["N", 0.1667, 0.6667, 0.2411], ["N", 0.3333, 1.0, 0.2411], ["N", 0.1667, 0.1667, 0.2411], ["N", 0.3333, 0.5, 0.2411], ["N", 0.5, 0.8333, 0.2411], ["N", 0.5, 0.3333, 0.2411], ["N", 0.6667, 0.6667, 0.2411], ["N", 0.8333, 1.0, 0.2411], ["N", 0.6667, 0.1667, 0.2411], ["N", 0.8333, 0.5, 0.2411], ["N", 0.0, 0.8333, 0.2411], ["N", 1.0, 0.3333, 0.2411], ["H", 0.3333, 1.0, 0.2634], ["H", 0.1667, 0.1667, 0.2634], ["H", 0.3333, 0.5, 0.2634], ["H", 0.5, 0.8333, 0.2634], ["H", 0.6667, 0.6667, 0.2634], ["H", 0.6667, 0.1667, 0.2634], ["H", 0.8333, 0.5, 0.2634], ["H", 0.0, 0.8333, 0.2634], ["H", 1.0, 0.3333, 0.2634], ["O", 0.8402, 0.1739, 0.9599], ["Ho", 0.7877, 0.9697, 0.6857], ["O", 0.6694, 0.8372, 0.956], ["O", 0.1263, 0.6248, 0.8465], ["O", 0.7372, 0.4011, 0.8475], ["O", 0.9695, 0.4013, 0.9101], ["O", 0.3449, 0.6559, 0.9582], ["Ho", 0.82, 0.1828, 0.7486], ["Ho", 0.9701, 0.0554, 0.865], ["O", 0.8237, 0.1627, 0.6557], ["Ho", 0.614, 0.8731, 0.8668], ["Ho", 0.5033, 0.3219, 0.7443], ["Ho", 0.5823, 0.3711, 0.8142], ["O", 0.0031, 0.0162, 0.9563], ["O", 0.7325, 0.8044, 0.7789], ["O", 0.0365, 0.2477, 0.765], ["O", 0.4042, 0.2171, 0.8419], ["O", 0.1711, 0.4948, 0.71], ["O", 0.0055, 0.6736, 0.7082], ["O", 0.841, 0.6812, 0.6539], ["O", 0.7752, 0.8445, 0.8421], ["Ho", 0.0844, 0.1055, 0.7375], ["O", 0.7011, 0.4959, 0.7224], ["Ho", 0.344, 0.9989, 0.6821], ["O", 0.3391, 0.1618, 0.9619], ["O", 0.0079, 0.9424, 0.8977], ["O", 0.9047, 0.6729, 0.8321], ["Ho", 0.3208, 0.8111, 0.9354], ["Ho", 0.8111, 0.5106, 0.6798], ["O", 0.5751, 0.7361, 0.7165], ["Ho", 0.0156, 0.3221, 0.6801], ["O", 0.3026, 0.9205, 0.8359], ["Ho", 0.6604, 0.1829, 0.6816], ["O", 0.3438, 0.5413, 0.8892], ["O", 0.784, 0.3519, 0.7803], ["O", 0.2995, 0.3097, 0.7296], ["O", 0.65, 0.0138, 0.7723], ["Ho", 0.0151, 0.2269, 0.931], ["Ho", 0.5534, 0.6671, 0.8035], ["Ho", 0.4254, 0.0597, 0.8768], ["Ho", 0.7233, 0.615, 0.8682], ["O", 0.4693, 0.1891, 0.784], ["O", 0.6752, 0.3435, 0.6521], ["O", 0.0772, 0.9784, 0.8364], ["O", 0.4824, 0.2074, 0.7024], ["O", 0.1285, 0.2586, 0.8841], ["O", 0.9598, 0.3291, 0.8448], ["Ho", 0.3696, 0.3552, 0.8741], ["Ho", 0.8979, 0.5108, 0.7472], ["O", 0.1865, 0.3292, 0.6553], ["O", 0.2383, 0.889, 0.8998], ["Ho", 0.8847, 0.5232, 0.9348], ["O", 0.7103, 0.3642, 0.9601], ["O", 0.3278, 0.668, 0.6524], ["O", 0.8861, 0.8806, 0.7146], ["Ho", 0.1847, 0.018, 0.9312], ["Ho", 0.6573, 0.0387, 0.9334], ["Ho", 0.2659, 0.0599, 0.8091], ["Ho", 0.9133, 0.8353, 0.8035], ["O", 0.6563, 0.0309, 0.7136], ["O", 0.6521, 0.8217, 0.6523], ["O", 0.842, 0.343, 0.7114], ["O", 0.6137, 0.076, 0.8503], ["Ho", 0.5341, 0.0276, 0.806], ["O", 0.5101, 0.4863, 0.9594], ["O", 0.4844, 0.8044, 0.8255], ["Ho", 0.4893, 0.655, 0.6742], ["O", 0.8517, 0.6717, 0.96], ["O", 0.4947, 0.4805, 0.6551], ["O", 0.5574, 0.4642, 0.9007], ["O", 0.1773, 0.9949, 0.7116], ["O", 0.3315, 0.891, 0.7766], ["Ho", 0.2704, 0.7205, 0.8081], ["O", 0.1705, 0.83, 0.6548], ["O", 0.9675, 0.0005, 0.6544], ["O", 0.3815, 0.6447, 0.7746], ["Ho", 0.007, 0.8593, 0.6784], ["O", 0.5337, 0.517, 0.8387], ["Ho", 0.1292, 0.464, 0.8758], ["O", 0.3168, 0.8297, 0.7142], ["Ho", 0.4958, 0.8547, 0.7419], ["O", 0.6723, 0.7476, 0.8983], ["O", 0.9238, 0.7049, 0.765], ["O", 0.6118, 0.1916, 0.9077], ["Ho", 0.2085, 0.4548, 0.7534], ["O", 0.4913, 0.8829, 0.9033], ["Ho", 0.7784, 0.2555, 0.8742], ["Ho", 0.7348, 0.6987, 0.7403], ["O", 0.5681, 0.4966, 0.7763], ["O", 0.5076, 0.0142, 0.6537], ["Ho", 0.8405, 0.8216, 0.931], ["O", 0.897, 0.6513, 0.8987], ["O", 0.4785, 0.9831, 0.9609], ["O", 0.1081, 0.9852, 0.7737], ["O", 0.3015, 0.1296, 0.6516], ["Ho", 0.3439, 0.2962, 0.6791], ["Ho", 0.149, 0.8378, 0.7458], ["Ho", 0.0794, 0.799, 0.865], ["O", 0.1707, 0.3437, 0.9594], ["Ho", 0.1741, 0.6599, 0.6829], ["O", 0.9491, 0.1545, 0.7112], ["Ho", 0.9301, 0.4797, 0.819], ["Ho", 0.5158, 0.3075, 0.9352], ["O", 0.1593, 0.8322, 0.9589], ["Ho", 0.4867, 0.6171, 0.9274], ["O", 0.3459, 0.1793, 0.9021], ["O", 0.0894, 0.5643, 0.7773], ["O", 0.8085, 0.0712, 0.894], ["O", 0.9939, 0.4955, 0.656]]}, "structure_after_r2scan": {"lattice_angstrom": [[9.567, 5.524, 0.0], [-9.567, 5.524, 0.0], [0.0, 0.0, 45.744]], "sites_fractional": [["Ga", 0.9967, 0.4991, 0.615], ["Ga", 0.1659, 0.833, 0.614], ["Ga", 0.9953, 0.0026, 0.6148], ["Ga", 0.1693, 0.3322, 0.6151], ["Ga", 0.3307, 0.6667, 0.6127], ["Ga", 0.3273, 0.1595, 0.6124], ["Ga", 0.4991, 0.4951, 0.6139], ["Ga", 0.6643, 0.8325, 0.6125], ["Ga", 0.4993, 0.9996, 0.6142], ["Ga", 0.6655, 0.3329, 0.6127], ["Ga", 0.8324, 0.6687, 0.6138], ["Ga", 0.8295, 0.1645, 0.6148], ["N", 0.1624, 0.6647, 0.6], ["N", 0.332, 0.996, 0.5991], ["N", 0.163, 0.1654, 0.5994], ["N", 0.3337, 0.4994, 0.6], ["N", 0.4976, 0.8332, 0.5992], ["N", 0.4961, 0.3291, 0.5995], ["N", 0.6639, 0.6637, 0.5997], ["N", 0.8297, 0.0002, 0.5993], ["N", 0.6661, 0.1662, 0.5995], ["N", 0.8335, 0.5018, 0.5996], ["N", 0.0002, 0.8364, 0.6003], ["N", 1.0, 0.3326, 0.6015], ["Ga", 0.1657, 0.6664, 0.557], ["Ga", 0.3334, 0.9992, 0.5567], ["Ga", 0.1657, 0.1665, 0.5569], ["Ga", 0.3333, 0.4996, 0.5571], ["Ga", 0.4997, 0.8338, 0.5567], ["Ga", 0.4995, 0.3329, 0.5567], ["Ga", 0.6663, 0.6661, 0.5568], ["Ga", 0.8332, 0.0005, 0.5568], ["Ga", 0.6667, 0.1663, 0.5569], ["Ga", 0.8339, 0.5006, 0.557], ["Ga", 0.0003, 0.8343, 0.5573], ["Ga", 0.0001, 0.3332, 0.5577], ["N", 0.0, 0.5, 0.5426], ["N", 0.1667, 0.8333, 0.5426], ["N", 0.0, 0.0, 0.5426], ["N", 0.1667, 0.3333, 0.5426], ["N", 0.3333, 0.6667, 0.5426], ["N", 0.3333, 0.1667, 0.5426], ["N", 0.5, 0.5, 0.5426], ["N", 0.6667, 0.8333, 0.5426], ["N", 0.5, 0.0, 0.5426], ["N", 0.6667, 0.3333, 0.5426], ["N", 0.8333, 0.6667, 0.5426], ["N", 0.8333, 0.1667, 0.5426], ["Ga", 0.0, 0.5, 0.4998], ["Ga", 0.1667, 0.8333, 0.4998], ["Ga", 0.0, 0.0, 0.4998], ["Ga", 0.1667, 0.3333, 0.4998], ["Ga", 0.3333, 0.6667, 0.4998], ["Ga", 0.3333, 0.1667, 0.4998], ["Ga", 0.5, 0.5, 0.4998], ["Ga", 0.6667, 0.8333, 0.4998], ["Ga", 0.5, 0.0, 0.4998], ["Ga", 0.6667, 0.3333, 0.4998], ["Ga", 0.8333, 0.6667, 0.4998], ["Ga", 0.8333, 0.1667, 0.4998], ["N", 0.1667, 0.6667, 0.4858], ["N", 0.3333, 1.0, 0.4858], ["N", 0.1667, 0.1667, 0.4858], ["N", 0.3333, 0.5, 0.4858], ["N", 0.5, 0.8333, 0.4858], ["N", 0.5, 0.3333, 0.4858], ["N", 0.6667, 0.6667, 0.4858], ["N", 0.8333, 1.0, 0.4858], ["N", 0.6667, 0.1667, 0.4858], ["N", 0.8333, 0.5, 0.4858], ["N", 0.0, 0.8333, 0.4858], ["N", 1.0, 0.3333, 0.4858], ["Ga", 0.1667, 0.6667, 0.443], ["Ga", 0.3333, 1.0, 0.443], ["Ga", 0.1667, 0.1667, 0.443], ["Ga", 0.3333, 0.5, 0.443], ["Ga", 0.5, 0.8333, 0.443], ["Ga", 0.5, 0.3333, 0.443], ["Ga", 0.6667, 0.6667, 0.443], ["Ga", 0.8333, 1.0, 0.443], ["Ga", 0.6667, 0.1667, 0.443], ["Ga", 0.8333, 0.5, 0.443], ["Ga", 0.0, 0.8333, 0.443], ["Ga", 1.0, 0.3333, 0.443], ["N", 0.0, 0.5, 0.429], ["N", 0.1667, 0.8333, 0.429], ["N", 0.0, 0.0, 0.429], ["N", 0.1667, 0.3333, 0.429], ["N", 0.3333, 0.6667, 0.429], ["N", 0.3333, 0.1667, 0.429], ["N", 0.5, 0.5, 0.429], ["N", 0.6667, 0.8333, 0.429], ["N", 0.5, 0.0, 0.429], ["N", 0.6667, 0.3333, 0.429], ["N", 0.8333, 0.6667, 0.429], ["N", 0.8333, 0.1667, 0.429], ["Ga", 0.0, 0.5, 0.3863], ["Ga", 0.1667, 0.8333, 0.3863], ["Ga", 0.0, 0.0, 0.3863], ["Ga", 0.1667, 0.3333, 0.3863], ["Ga", 0.3333, 0.6667, 0.3863], ["Ga", 0.3333, 0.1667, 0.3863], ["Ga", 0.5, 0.5, 0.3863], ["Ga", 0.6667, 0.8333, 0.3863], ["Ga", 0.5, 0.0, 0.3863], ["Ga", 0.6667, 0.3333, 0.3863], ["Ga", 0.8333, 0.6667, 0.3863], ["Ga", 0.8333, 0.1667, 0.3863], ["N", 0.1667, 0.6667, 0.3723], ["N", 0.3333, 1.0, 0.3723], ["N", 0.1667, 0.1667, 0.3723], ["N", 0.3333, 0.5, 0.3723], ["N", 0.5, 0.8333, 0.3723], ["N", 0.5, 0.3333, 0.3723], ["N", 0.6667, 0.6667, 0.3723], ["N", 0.8333, 1.0, 0.3723], ["N", 0.6667, 0.1667, 0.3723], ["N", 0.8333, 0.5, 0.3723], ["N", 0.0, 0.8333, 0.3723], ["N", 1.0, 0.3333, 0.3723], ["H", 0.3333, 1.0, 0.35], ["H", 0.1667, 0.1667, 0.35], ["H", 0.3333, 0.5, 0.35], ["H", 0.5, 0.8333, 0.35], ["H", 0.6667, 0.6667, 0.35], ["H", 0.6667, 0.1667, 0.35], ["H", 0.8333, 0.5, 0.35], ["H", 0.0, 0.8333, 0.35], ["H", 1.0, 0.3333, 0.35], ["Ga", 0.0042, 0.5007, 0.0089], ["Ga", 0.1656, 0.8368, 0.999], ["Ga", 0.0017, 0.0061, 0.9973], ["Ga", 0.1729, 0.3365, 0.9981], ["Ga", 0.3393, 0.6636, 0.998], ["Ga", 0.3347, 0.1668, 0.0007], ["Ga", 0.5025, 0.498, 0.9984], ["Ga", 0.6668, 0.8348, 0.9967], ["Ga", 0.496, 0.9982, 0.0004], ["Ga", 0.6726, 0.3365, 0.999], ["Ga", 0.8357, 0.6713, 0.9994], ["Ga", 0.8338, 0.167, 0.9992], ["N", 0.1725, 0.67, 0.013], ["N", 0.3315, 0.9985, 0.0148], ["N", 0.1671, 0.1683, 0.0135], ["N", 0.3372, 0.5, 0.0138], ["N", 0.5016, 0.8327, 0.0133], ["N", 0.5053, 0.3338, 0.0138], ["N", 0.6678, 0.6687, 0.0127], ["N", 0.8336, 0.0002, 0.0128], ["N", 0.667, 0.1672, 0.0132], ["N", 0.8374, 0.5044, 0.0144], ["N", 0.0011, 0.8386, 0.0133], ["N", 0.0019, 0.3321, 0.0142], ["Ga", 0.1707, 0.6702, 0.0571], ["Ga", 0.3334, 0.0002, 0.0568], ["Ga", 0.1662, 0.1663, 0.056], ["Ga", 0.3341, 0.4999, 0.0561], ["Ga", 0.5011, 0.8332, 0.0559], ["Ga", 0.5004, 0.3337, 0.0563], ["Ga", 0.6661, 0.6673, 0.0556], ["Ga", 0.8332, 0.9988, 0.0557], ["Ga", 0.6665, 0.1666, 0.0561], ["Ga", 0.8314, 0.5006, 0.0576], ["Ga", 0.0002, 0.835, 0.056], ["Ga", 0.0004, 0.3303, 0.0574], ["N", 0.0, 0.5, 0.0708], ["N", 0.1667, 0.8333, 0.0708], ["N", 0.0, 0.0, 0.0708], ["N", 0.1667, 0.3333, 0.0708], ["N", 0.3333, 0.6667, 0.0708], ["N", 0.3333, 0.1667, 0.0708], ["N", 0.5, 0.5, 0.0708], ["N", 0.6667, 0.8333, 0.0708], ["N", 0.5, 0.0, 0.0708], ["N", 0.6667, 0.3333, 0.0708], ["N", 0.8333, 0.6667, 0.0708], ["N", 0.8333, 0.1667, 0.0708], ["Ga", 0.0, 0.5, 0.1136], ["Ga", 0.1667, 0.8333, 0.1136], ["Ga", 0.0, 0.0, 0.1136], ["Ga", 0.1667, 0.3333, 0.1136], ["Ga", 0.3333, 0.6667, 0.1136], ["Ga", 0.3333, 0.1667, 0.1136], ["Ga", 0.5, 0.5, 0.1136], ["Ga", 0.6667, 0.8333, 0.1136], ["Ga", 0.5, 0.0, 0.1136], ["Ga", 0.6667, 0.3333, 0.1136], ["Ga", 0.8333, 0.6667, 0.1136], ["Ga", 0.8333, 0.1667, 0.1136], ["N", 0.1667, 0.6667, 0.1275], ["N", 0.3333, 1.0, 0.1275], ["N", 0.1667, 0.1667, 0.1275], ["N", 0.3333, 0.5, 0.1275], ["N", 0.5, 0.8333, 0.1275], ["N", 0.5, 0.3333, 0.1275], ["N", 0.6667, 0.6667, 0.1275], ["N", 0.8333, 1.0, 0.1275], ["N", 0.6667, 0.1667, 0.1275], ["N", 0.8333, 0.5, 0.1275], ["N", 0.0, 0.8333, 0.1275], ["N", 1.0, 0.3333, 0.1275], ["Ga", 0.1667, 0.6667, 0.1703], ["Ga", 0.3333, 1.0, 0.1703], ["Ga", 0.1667, 0.1667, 0.1703], ["Ga", 0.3333, 0.5, 0.1703], ["Ga", 0.5, 0.8333, 0.1703], ["Ga", 0.5, 0.3333, 0.1703], ["Ga", 0.6667, 0.6667, 0.1703], ["Ga", 0.8333, 1.0, 0.1703], ["Ga", 0.6667, 0.1667, 0.1703], ["Ga", 0.8333, 0.5, 0.1703], ["Ga", 0.0, 0.8333, 0.1703], ["Ga", 1.0, 0.3333, 0.1703], ["N", 0.0, 0.5, 0.1843], ["N", 0.1667, 0.8333, 0.1843], ["N", 0.0, 0.0, 0.1843], ["N", 0.1667, 0.3333, 0.1843], ["N", 0.3333, 0.6667, 0.1843], ["N", 0.3333, 0.1667, 0.1843], ["N", 0.5, 0.5, 0.1843], ["N", 0.6667, 0.8333, 0.1843], ["N", 0.5, 0.0, 0.1843], ["N", 0.6667, 0.3333, 0.1843], ["N", 0.8333, 0.6667, 0.1843], ["N", 0.8333, 0.1667, 0.1843], ["Ga", 0.0, 0.5, 0.2271], ["Ga", 0.1667, 0.8333, 0.2271], ["Ga", 0.0, 0.0, 0.2271], ["Ga", 0.1667, 0.3333, 0.2271], ["Ga", 0.3333, 0.6667, 0.2271], ["Ga", 0.3333, 0.1667, 0.2271], ["Ga", 0.5, 0.5, 0.2271], ["Ga", 0.6667, 0.8333, 0.2271], ["Ga", 0.5, 0.0, 0.2271], ["Ga", 0.6667, 0.3333, 0.2271], ["Ga", 0.8333, 0.6667, 0.2271], ["Ga", 0.8333, 0.1667, 0.2271], ["N", 0.1667, 0.6667, 0.2411], ["N", 0.3333, 1.0, 0.2411], ["N", 0.1667, 0.1667, 0.2411], ["N", 0.3333, 0.5, 0.2411], ["N", 0.5, 0.8333, 0.2411], ["N", 0.5, 0.3333, 0.2411], ["N", 0.6667, 0.6667, 0.2411], ["N", 0.8333, 1.0, 0.2411], ["N", 0.6667, 0.1667, 0.2411], ["N", 0.8333, 0.5, 0.2411], ["N", 0.0, 0.8333, 0.2411], ["N", 1.0, 0.3333, 0.2411], ["H", 0.3333, 1.0, 0.2634], ["H", 0.1667, 0.1667, 0.2634], ["H", 0.3333, 0.5, 0.2634], ["H", 0.5, 0.8333, 0.2634], ["H", 0.6667, 0.6667, 0.2634], ["H", 0.6667, 0.1667, 0.2634], ["H", 0.8333, 0.5, 0.2634], ["H", 0.0, 0.8333, 0.2634], ["H", 1.0, 0.3333, 0.2634], ["O", 0.8374, 0.1714, 0.9591], ["Ho", 0.7924, 0.9744, 0.6853], ["O", 0.6677, 0.8383, 0.9556], ["O", 0.1186, 0.6233, 0.8461], ["O", 0.7289, 0.3964, 0.846], ["O", 0.9644, 0.3996, 0.9096], ["O", 0.3451, 0.6581, 0.9577], ["Ho", 0.818, 0.1845, 0.7484], ["Ho", 0.9647, 0.0501, 0.8651], ["O", 0.8231, 0.1633, 0.656], ["Ho", 0.6112, 0.8772, 0.8663], ["Ho", 0.5009, 0.3225, 0.7445], ["Ho", 0.5687, 0.3694, 0.8151], ["O", 0.0001, 0.0142, 0.9558], ["O", 0.7253, 0.8005, 0.7793], ["O", 0.0357, 0.2529, 0.7646], ["O", 0.393, 0.2147, 0.8417], ["O", 0.1628, 0.4952, 0.7106], ["O", 0.004, 0.6732, 0.7085], ["O", 0.8403, 0.677, 0.6541], ["O", 0.7709, 0.8431, 0.8426], ["Ho", 0.0877, 0.113, 0.7379], ["O", 0.699, 0.4954, 0.7232], ["Ho", 0.3391, 0.0019, 0.6829], ["O", 0.3359, 0.1595, 0.9612], ["O", 0.0011, 0.9403, 0.8978], ["O", 0.8962, 0.6703, 0.832], ["Ho", 0.3212, 0.8132, 0.9352], ["Ho", 0.8099, 0.5081, 0.6806], ["O", 0.5619, 0.7261, 0.7179], ["Ho", 0.0129, 0.3245, 0.6807], ["O", 0.2949, 0.9173, 0.8369], ["Ho", 0.6562, 0.1795, 0.6817], ["O", 0.333, 0.5336, 0.8902], ["O", 0.7879, 0.3484, 0.7788], ["O", 0.298, 0.3087, 0.7295], ["O", 0.6436, 0.0161, 0.7715], ["Ho", 0.0115, 0.2274, 0.9304], ["Ho", 0.5455, 0.6657, 0.8033], ["Ho", 0.4182, 0.0546, 0.8769], ["Ho", 0.7151, 0.6178, 0.868], ["O", 0.4648, 0.19, 0.7844], ["O", 0.6778, 0.3431, 0.6525], ["O", 0.0704, 0.9719, 0.8365], ["O", 0.4815, 0.2075, 0.7028], ["O", 0.12, 0.2555, 0.8834], ["O", 0.953, 0.3319, 0.8443], ["Ho", 0.3612, 0.3513, 0.8745], ["Ho", 0.896, 0.5119, 0.747], ["O", 0.1824, 0.3284, 0.6559], ["O", 0.2315, 0.8862, 0.8998], ["Ho", 0.8791, 0.5229, 0.9337], ["O", 0.7063, 0.3641, 0.9592], ["O", 0.3268, 0.6671, 0.6531], ["O", 0.8755, 0.8729, 0.714], ["Ho", 0.1795, 0.0138, 0.9309], ["Ho", 0.655, 0.0427, 0.9322], ["Ho", 0.2597, 0.0537, 0.8092], ["Ho", 0.9071, 0.8322, 0.8034], ["O", 0.6565, 0.0282, 0.7133], ["O", 0.6527, 0.8238, 0.6527], ["O", 0.8386, 0.3413, 0.7112], ["O", 0.607, 0.0754, 0.8497], ["Ho", 0.529, 0.0293, 0.8052], ["O", 0.5059, 0.4837, 0.9588], ["O", 0.4817, 0.8085, 0.825], ["Ho", 0.4913, 0.659, 0.6744], ["O", 0.8509, 0.673, 0.9593], ["O", 0.4913, 0.4821, 0.6555], ["O", 0.5503, 0.4621, 0.9002], ["O", 0.1704, 0.993, 0.712], ["O", 0.3202, 0.8942, 0.7785], ["Ho", 0.2665, 0.7224, 0.8087], ["O", 0.1689, 0.8319, 0.6554], ["O", 0.9673, 0.9976, 0.6546], ["O", 0.3758, 0.6477, 0.7752], ["Ho", 0.0014, 0.8545, 0.6791], ["O", 0.5242, 0.5162, 0.8389], ["Ho", 0.1205, 0.4603, 0.8754], ["O", 0.3143, 0.8326, 0.7149], ["Ho", 0.4945, 0.8552, 0.7413], ["O", 0.6642, 0.7467, 0.8981], ["O", 0.9181, 0.7041, 0.765], ["O", 0.6081, 0.1925, 0.9072], ["Ho", 0.2027, 0.4612, 0.7538], ["O", 0.487, 0.8902, 0.9022], ["Ho", 0.7705, 0.2539, 0.8729], ["Ho", 0.728, 0.6964, 0.7406], ["O", 0.56, 0.4945, 0.7767], ["O", 0.5018, 0.0143, 0.6542], ["Ho", 0.8341, 0.8209, 0.9309], ["O", 0.8876, 0.6479, 0.8978], ["O", 0.4788, 0.9829, 0.9604], ["O", 0.1014, 0.9851, 0.7738], ["O", 0.3038, 0.1354, 0.6522], ["Ho", 0.3416, 0.2999, 0.6794], ["Ho", 0.1425, 0.8381, 0.7461], ["Ho", 0.0731, 0.7962, 0.8646], ["O", 0.1641, 0.3439, 0.9591], ["Ho", 0.1742, 0.663, 0.6834], ["O", 0.9505, 0.1552, 0.7112], ["Ho", 0.9227, 0.4801, 0.8186], ["Ho", 0.5112, 0.3056, 0.9345], ["O", 0.1611, 0.8335, 0.9587], ["Ho", 0.4811, 0.6127, 0.9269], ["O", 0.34, 0.1761, 0.9019], ["O", 0.0873, 0.5679, 0.7768], ["O", 0.8004, 0.0689, 0.8925], ["O", 0.9944, 0.4979, 0.6566]]}, "definitions": "The barrier for holes is the channel's valence edge less the insulator's, and that for electrons is the insulator's conduction edge less the channel's. By our own rule, the glass's valence edge passes over one filled level for every 20 anions, which in oxides usually puts it 0.2 to 0.7 eV under the highest, and with nitrogen can put it further. Its conduction edge passes over up to as many empty levels that are spread over fewer than ten atoms.", "run_times": ["r²SCAN and HSE06 on the channel's crystal in our DFT code (4 atoms): 11 s on 16 vCPUs (Intel Xeon).", "melt, quench and vibrations of the glass with PET-MAD, 6 runs (95 atoms): 888 to 1,069 s each on 4 vCPUs (Intel Xeon).", "r²SCAN relaxation of the glass in our DFT code, 6 runs (95 atoms): 86 to 418 s each on 16 vCPUs (AMD EPYC).", "levels of the glass in our DFT code, once with HSE06 and twice with dielectric-dependent PBE0, 6 runs (95 atoms): 182 to 625 s each on 16 vCPUs (AMD EPYC, Intel Xeon).", "melt and quench of the insulator on the channel with PET-MAD, 10 runs (277 atoms): 748 to 1,591 s each on 16 vCPUs (AMD EPYC, Intel Xeon).", "r²SCAN relaxation of the stack in our DFT code, 10 runs (367 atoms): 427 to 1,681 s each on 16 vCPUs (Intel Xeon)."]}